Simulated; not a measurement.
{"formula": "AgAu14Sn", "space_group": "P4/mmm", "property": "electric field gradients and quadrupole couplings", "method": {"name": "r²SCAN", "program": "dft", "known_error": "In our tests on 74 crystals, 83 quadrupole couplings of various elements lay typically 10% from the measured ones, and within 25% four times in five, though small ones can be far off."}, "notes": ["Spin–orbit coupling is left out, which can move the gradients at and beside Au and Sn. In our tests it moved some heavy elements' by next to nothing, and Bi's in Bi₂Se₃ by over half."], "caution": "Some of these results are doubtful; see the notes after them.", "values": {"sites": null}, "structure": {"cell": {"a": 5.851, "c": 8.337}, "sites": [["Ag", "1a", 0, 0, 0], ["Au", "1b", 0, 0, 0.5], ["Au", "1d", 0.5, 0.5, 0.5], ["Au", "2e", 0, 0.5, 0.5], ["Au", "2f", 0, 0.5, 0], ["Au", "8r", 0.248, 0.248, 0.2519], ["Sn", "1c", 0.5, 0.5, 0]], "relaxed_in": "r²SCAN", "starting_structure": "a calculated one from the Alexandria database"}, "ground_state": {"method": "r²SCAN", "program": "dft", "energy_above_hull_meV_per_atom": 21, "magnetic_order": "none"}, "notes_on_the_results": {"notes": ["The gradients are for atoms at rest. Vzz is the tensor's principal value of largest size, in 10²¹ V/m², and η its asymmetry. C_Q is the size of eQVzz/h, for ¹⁹⁷Au, which has spin 3/2 and Q = +547 mb (Stone, IAEA, INDC(NDS)-0833, 2021). A site's number counts its element's sites in the structure's order. None is given as a value, since a gradient at Au didn't settle.", "At Au1, Vzz = −0.43 along c and η = 0, so ¹⁹⁷Au has C_Q = 5.62 MHz and its NQR line at 2.81 MHz. A coarser mesh of k-points changes it by 12%.", "The gradient at Au2 didn't settle, since its Vzz of about +1.37 changes by 0.51 on a coarser mesh of k-points.", "The gradient at Au3 didn't settle, since its Vzz of about +1.38 changes by 0.37 on a coarser mesh of k-points.", "At Au4, Vzz = −8.21 along c and η = 0.61, so ¹⁹⁷Au has C_Q = 109 MHz and its NQR line at 57.5 MHz.", "At Au5, Vzz = −3.67 at right angles to c and η = 0.38, so ¹⁹⁷Au has C_Q = 48.6 MHz and its NQR line at 24.9 MHz. A coarser mesh of k-points changes it by 15%.", "By Löwdin's projections, Au1's d orbitals hold 9.77 electrons, and dxy + dx²−y² − (dxz + dyz)/2 − dz² is +0.01, with z along the axis of Vzz; Au4's d orbitals hold 9.76 electrons, and dxy + dx²−y² − (dxz + dyz)/2 − dz² is −0.02, with z along the axis of Vzz; Au5's d orbitals hold 9.77 electrons, and dxy + dx²−y² − (dxz + dyz)/2 − dz² is −0.01, with z along the axis of Vzz. These counts move charge from anions to cations, so they compare only between sites with like neighbours, and to about 0.03 electron. A positive imbalance makes Vzz more positive, but uneven p orbitals, which aren't counted, often outweigh it.", "Vzz at other sites: Ag −1.13, Sn +1.76. Vzz at Ag is unsure, since it changes much with the k-points.", "At another element's site that isn't called unsure, a coarser mesh of k-points may change the gradient by up to a quarter, or by 0.04 × 10²¹ V/m² where it is small."]}, "run_times": {"this_property": ["r²SCAN single point with electric field gradients (16 atoms, 640 k-points, 800 eV cutoff): 34 s on 16 vCPUs (AMD EPYC).", "r²SCAN single point with electric field gradients (16 atoms, 288 k-points, 800 eV cutoff): 2.4 min on 4 vCPUs (Intel Xeon).", "r²SCAN single point (16 atoms, 720 k-points): 44 s on 16 vCPUs (Intel Xeon).", "Together these used 30 vCPU-minutes."]}}